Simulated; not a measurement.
{"formula": "PdBiSb", "space_group": "Pmn2_1", "property": "Mössbauer parameters", "of": {"nucleus": "121Sb"}, "method": {"name": "r²SCAN+rVV10", "program": "dft", "known_error": "In our tests its isomer shifts missed 16 measured ones by 0.5 mm/s on average, and its quadrupole couplings missed 83 measured ones of various elements, three of them Sb's, by 10% in the median."}, "notes": ["The parameters are for atoms at rest. Velocities are for the γ ray of 37.13 keV. The coupling is eQVzz, for the ground level's tabulated quadrupole moment Q of −543 mb (Stone, IAEA, INDC(NDS)-0833, 2021).", "The isomer shift is against InSb, from the density at the nucleus by a straight line that is fitted to the measured shifts of 16 sites. In our tests that line put InSb itself at +0.47 mm/s, and not at zero. How well it ranks similar crystals hasn't been tested.", "Spin–orbit coupling is left out, which can move the gradients at and beside Bi and Sb. In our tests it moved some heavy elements' by next to nothing, and Bi's in Bi₂Se₃ by over half."], "structure": {"cell": {"a": 4.098, "b": 5.436, "c": 6.723}, "sites": [["Pd", "2a", 0, 0.2328, 0], ["Bi", "2a", 0, 0.4639, 0.3644], ["Sb", "2a", 0, 0.0363, 0.6398]], "relaxed_in": "r²SCAN+rVV10", "starting_structure": "a calculated one from the Alexandria database"}, "values": {"sites": {"Sb": {"isomer_shift_mm_per_s": -1.1, "quadrupole_coupling_mm_per_s": -2.92, "Vzz_1e21_V_per_m2": 6.67, "asymmetry": 0.37, "Vzz_axis": "at 89° to its shortest bond (to Pd)"}}}, "ground_state": {"method": "r²SCAN+rVV10", "program": "dft", "energy_above_hull_meV_per_atom": 17, "magnetic_order": "none"}, "notes_on_the_results": {"notes": ["By Löwdin's projections, Sb's valence shell holds 1.73 s and 3.28 p electrons, of which the p orbital along the axis of Vzz holds 1.03 electrons, and the two across it 1.13 each on average. These counts move charge from anions to cations, so they compare only between sites with like neighbours, and to about 0.03 electron. In our tests an imbalance of under 0.2 electron followed the gradient poorly. In a few test crystals an s electron was worth about −19 mm/s of shift, and a p electron +1."]}, "run_times": {"this_property": ["r²SCAN+rVV10 single point with electric field gradients, 2 runs (6 atoms): 28 s (1,232 k-points) and 31 s (2,574 k-points) on 16 vCPUs (Intel Xeon).", "r²SCAN+rVV10 single point (6 atoms, 600 k-points): 58 s on 4 vCPUs (Intel Xeon).", "Together these used 20 vCPU-minutes."]}}